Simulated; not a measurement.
{"formula": "Ba2BiIr3O12", "space_group": "C2/m", "property": "magnetic ground state among collinear orders", "method": {"name": "r²SCAN", "program": "dft", "known_error": "On oxides and halides that come out as metals without a U in our tests, it told rightly whether a magnet has a net moment or is an antiferromagnet in 25 of 44, and gave moments to 32 of 38 that have no magnetic order. Its competing phases and elements may have used any of our builds. Put on one zero, their energies agreed within 0.13 meV per atom in nine of ten, but about one magnetic run in fifty ended in another state."}, "notes": ["The moments are spins alone, and a site's is that within a sphere whose radius is about 0.4 of its atom's shortest bond. That holds only a third to three quarters of a 4d or 5d ion's spin.", "A label such as Ir2 counts that element's sites, in the structure's order.", "The values with spin–orbit coupling rest on a further run, with no atom moved and the spins started along c. All the others leave it out.", "Without a U, r²SCAN can turn an insulating oxide or halide with moments into a metal.", "The magnetic orders were compared without spin–orbit coupling, which is strong on Ir, and can change which is lowest.", "r²SCAN can give a metal moments that are too large, or that the real one lacks, and can choose the wrong order."], "caution": "Some of these results are doubtful; see the notes after them.", "structure": {"cell": {"a": 12.221, "b": 6.993, "c": 7.278, "beta": 125.68}, "sites": [["Ba", "4i", 0.3984, 0, 0.6557], ["Bi", "2a", 0, 0, 0], ["Ir", "2c", 0, 0, 0.5], ["Ir", "4e", 0.25, 0.25, 0], ["O", "4i", 0.1012, 0, 0.3664], ["O", "4i", 0.2228, 0, 0.077], ["O", "8j", 0.1091, 0.3051, 0.0277], ["O", "8j", 0.1167, 0.2142, 0.6792]], "relaxed_in": "r²SCAN", "starting_structure": "a calculated one from the Alexandria database"}, "values": {"magnetic_order": "antiferromagnetic", "kind_of_order_is_decided_in_this_method": true, "net_moment_μB_per_formula_unit": 0.0, "site_moments_μB": {"Ir2": [0.64, -0.64], "Ir1": [0.72, -0.72], "O2": [0.11, -0.11], "O4": [0.05, -0.05], "O1": [0.08, -0.08], "O3": [0.19, -0.19]}, "with_spin_orbit": {"sizes_of_spin_moments_μB": {"Ir": 0.54, "O": {"from": 0.05, "to": 0.16}}}, "without_it_on_the_same_k_points": {"sizes_of_spin_moments_μB": {"Ir": 0.67, "O": {"from": 0.05, "to": 0.19}}}}, "ground_state": {"method": "r²SCAN", "program": "dft", "energy_above_hull_meV_per_atom": 39}, "notes_on_the_results": {"notes": ["By their coarse meshes of k-points, the list's energies can be several meV off.", "The crystal's relaxation began in space group R-3m with 18 atoms in the primitive cell, and didn't keep that symmetry.", "Spins are parallel out to 3.50 Å, and opposed in all of the Ir1–Ir2 pairs at 3.56 Å.", "This is the lowest state found from 13 collinear starts. The list's distances and energies, per Ir, are from rougher runs with fewer k-points, on one structure from earlier in the search, far from the final one. With the two compared states relaxed and with the full k-points, this state lies 217 meV per Ir below parallel spins. The list leaves out further states, from −0.3 up.", "This order ends lower than in the list, after a relaxation that strains the crystal by up to 2.6% and shifts atoms by up to 0.80 Å.", "This order's structure is far from that of the state with which it's compared, and no relaxation from it ended with parallel spins, so their difference needn't be a coupling of the spins."]}}